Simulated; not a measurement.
{"formula": "Rb3Li2CuF9", "space_group": "P-3m1", "property": "magnetic ordering temperature, exchange couplings and magnons", "method": {"name": "r²SCAN linear response, with a classical Monte Carlo", "program": "The DFT code and UppASD 6.0.2", "known_error": "Our tests had too few crystals with such spins to give its error, but a weak ferromagnet's temperature can be over ten times too high."}, "notes": ["These values belong to the calculated collinear order, which may well not be the real one, and another order would have others.", "The spins are turned slightly, with all the electrons free to relax, and the energy is mapped on E = −Σ J e·e over pairs of unit vectors, so a positive J favours parallel spins.", "The response is on a k-mesh of 525 points, with 162 empty bands and a smearing of 0.1 eV.", "The Curie–Weiss temperature is much rougher than an ordering temperature, and can have the wrong sign where couplings compete.", "The remaining notes are on the crystal's structure and ground state.", "Without a U, r²SCAN can turn an insulating oxide or halide with moments into a metal.", "r²SCAN can give a metal moments that are too large, or that the real one lacks, and can choose the wrong order."], "caution": "Some of these results are doubtful; see the notes after them.", "structure": {"cell": {"a": 5.834, "c": 7.239}, "sites": [["Rb", "1a", 0, 0, 0], ["Rb", "2d", "1/3", "2/3", 0.3271], ["Li", "2d", "1/3", "2/3", 0.8934], ["Cu", "1b", 0, 0, 0.5], ["F", "3e", 0.5, 0, 0], ["F", "6i", 0.1496, 0.8504, 0.647]], "relaxed_in": "r²SCAN", "starting_structure": "a calculated one from the Alexandria database"}, "values": {"curie_temperature_K": null}, "ground_state": {"method": "r²SCAN", "program": "dft", "energy_above_hull_meV_per_atom": 27, "magnetic_order": "ferromagnetic"}, "notes_on_the_results": {"notes": ["This response gave KCuF₃ over four times its measured temperature, so for a fluoride with spins on Cu none of the figures below is given as a value.", "An oxide or a halide without a gap is often a false metal, whose couplings can be far from the real crystal's.", "In this calculation it is a metal. Its spins are Cu 0.99 μB, with what they induce around them.", "The chief couplings in meV, each with the first atom's number of such neighbours: Cu–Cu +2.24 (6 at 5.83 Å), +0.41 (2 at 7.24 Å), +0.32 (12 at 9.30 Å).", "All of one atom's couplings add up to: Cu +17.4 meV. The model fades them out between 7 and 14 Å, and each sum is of the faded ones, though the chief couplings are given whole.", "In the model this order is stable against every small turn, so no spiral, canting or other order lies lower.", "In a classical Monte Carlo (UppASD) it orders at 52 K, against 67 K in mean field. Moments this small change their size as they turn, which the model leaves out, so the temperatures may be wrong by a factor of two or more. The Curie–Weiss temperature is +67 K.", "Magnons, by UppASD's linear spin-wave theory without anisotropy: their band is 50 meV wide, and the stiffness D of ħω = Dq² is 255 meV Å², the geometric mean of three principal values that run from 200 to 290. That is an exchange stiffness A of 0.48 pJ/m. The higher magnons would be broadened by the electrons' spin flips. The model holds these small moments at a fixed size, so its magnons may be far off.", "The remaining notes are on the crystal's structure and ground state.", "The Cu ions lie on a symmetry axis and, by a rough count from the net moment, may have their d level partly filled. Uniform strains that split it led to no clearly lower state, but no run started from a Jahn–Teller distortion that alternates from ion to ion. So r²SCAN could have missed a gap that needs such a distortion, or an order of the orbitals or charges.", "The ground state's Fermi level lies about 0.1 eV below a gap of about 1.2 eV, with 1 hole between them for every 15 atoms."]}, "run_times": {"this_property": ["r²SCAN single point with exchange couplings (15 atoms, 525 k-points, spin-polarised): 10 min on 16 vCPUs (Intel Xeon).", "UppASD, classical Heisenberg Monte Carlo temperature scan with the model's ground state and spin waves (1 spin and 28 couplings per cell, supercells of some thousands of spins): 20 s on 16 vCPUs (AMD EPYC).", "Together these used 2.8 vCPU-hours."]}}